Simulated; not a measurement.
{"title": "On LaCl₃(10-10), one La atom takes 2 py", "sort": "ligand addition", "process": "A model of a step in thermal atomic layer etching. Materials and reagents are varied systematically, so this pair needn't be a known or workable etch.", "surface": "LaCl₃(10-10). The reacting atom is one of the top La atoms, chosen for its low coordination. It starts with 8 Cl as neighbours, of which no Cl is terminal.", "notation": "Each energy is that of its equation's right side less the left, so it's negative where energy is released. What isn't in square brackets is a gas. py is pyridine.", "series": [{"series": "On chlorides, heavier halides and chlorinated surfaces, a metal atom takes 2 py", "what_changes": "the surface", "here": "LaCl₃(10-10)"}, {"series": "On LaCl₃(10-10), one La atom takes 2 of a neutral base", "what_changes": "the ligand", "here": "py"}, {"series": "On LaCl₃(10-10), one La atom takes one py after another", "what_changes": "their number", "here": 2}], "method": {"slab": "The slab was cut from the crystal, at r²SCAN+rVV10's lattice, as a stoichiometric and nonpolar one whose ending the learned potential PET-MAD chose. Both its sides were relaxed in r²SCAN+rVV10 before its lowest atoms were held. For this record DFT relaxed all but the 24 held atoms of the slab's 96 (La₂₄Cl₇₂), in a periodic cell of 14.92 by 15.09 Å at 60° (1.96 nm²) that is 32.5 Å high.", "dft": "Plane-wave PAW DFT in our DFT code, with a cutoff of 570 eV (around which the plane waves fade out), the Γ point alone, Gaussian smearing of 0.02 eV and a dipole correction. Each gas is one molecule in a box, at the same cutoff. Structures were converged on r²SCAN+rVV10's own forces, to 0.03 eV/Å unless a doubt says otherwise, by our optimiser, in which a learned potential only chooses the next point. Each energy is then a single point with a search for lower electronic states, magnetic ones included. The values in HSE06-D3(BJ), rev-vdW-DF2, RPBE and ωB97M-V are such single points on r²SCAN+rVV10's structures, and not those methods' own minima or saddles. RPBE has no dispersion term, so can put a state that dispersion binds, as it does a large adsorbed molecule, far too high.", "search": "Each changed surface was searched with the potential PET-MAD-S 1.6, learned from r²SCAN without spin, with D3(BJ) added, in 144 to 480 relaxations from random starts, short hot dynamics, ligands placed anew and hops of anions. Only forms in which every ligand is whole and bonded to the reacting atom, and no other metal atom has moved by over 1.6 Å, were counted. Those counts include a deeper search, from new starts and with more moves of anions, for the surface with 2 py on its La atom and the surface without its La atom and 3 Cl. The vacancy was also searched without the limit on moves, which gained 0.1 eV at most. Molecules' shapes and spins were searched with the learned potential OrbMol-v2. DFT relaxed the lowest one or few of each, and its own lowest is given. A lower form may exist.", "crystal": "The bulk crystal is LaCl₃ in the space group P6_3/m, relaxed in r²SCAN+rVV10, with a 4×4×5 mesh of k-points."}, "known_errors": ["This sort of step hasn't been checked against measurements on surfaces.", "A search with twice the effort and another seed led DFT to a form of one of the changed surfaces over 0.1 eV lower in 11 of 46 repeated cases (by up to 1.33 eV). Those repeats were made without any deeper search. On halides, slabs with 1.5 to 2.1 times the atoms changed 12 cases' energies by 0.076 eV on average (2.1% of their mean size), and by at most 0.22. VASP, on the same structures and where it found the same total moments, changed 26 cases' energies by 0.035 eV on average (1.3% of their mean size), and by at most 0.18. A finer k-mesh changed 24 cases' energies by 0.007 eV on average (0.2% of their mean size), and by at most 0.08.", "With two or more ligands on the atom, one search alone can miss a far lower form. ", "Molecules and crystals passed our check of the changes between like cases, against measured or tabulated enthalpies, which include the vibrations that these energies lack. r²SCAN+rVV10's mean errors, with their shares of the enthalpies' mean size, were 0.17 eV (5%) for 19 sublimations of halides, 0.10 eV (9%) for 13 gaseous dimers and adducts, 0.31 eV (33%) for 9 gas reactions that each exchange two to four F for Cl (half of it from InF₃ alone) and 0.33 eV (35%) for 4 reactions that form gaseous acetylacetonates. In the first two groups its values mostly lie above the enthalpies. On r²SCAN+rVV10's structures the four shares were 4, 8, 50 and 52% in HSE06-D3(BJ); 11, 10, 39 and 46% in rev-vdW-DF2; 43, 42, 41 and 53% in RPBE; 4, 5, 35 and 24% in ωB97M-V.", "Energies are electronic ones, extrapolated to no smearing, with no zero-point, thermal or entropy terms and no spin–orbit coupling. They hold for this slab and coverage, and the slab's size wasn't varied for this case.", "These are differences between minima. No barrier was calculated, nor any decomposition of the ligands, and each gas is the one written molecule, though some would condense or form larger ones."], "values": [{"quantity": "energy to take up the last ligand", "definition": "[the surface with 1 py on its La atom] + pyridine → [the surface with 2 py on its La atom]", "eV": {"r²SCAN+rVV10": -0.48, "HSE06-D3(BJ)": -0.53, "rev-vdW-DF2": -0.43, "RPBE": 0.26, "ωB97M-V": -0.53}, "agreement": "The 4 methods with dispersion agree on the sign, and span 0.10 eV, or 21% of r²SCAN+rVV10's value. RPBE, without dispersion, has the opposite sign to r²SCAN+rVV10."}, {"quantity": "energy for the atom to leave with its ligands", "definition": "[the surface with 2 py on its La atom] → [the surface without its La atom and 3 Cl] + LaCl₃(py)₂", "eV": {"r²SCAN+rVV10": 4.23, "HSE06-D3(BJ)": 4.44, "rev-vdW-DF2": 3.78, "RPBE": 0.7, "ωB97M-V": 4.77}, "agreement": "The 4 methods with dispersion agree on the sign, and span 0.99 eV, or 23% of r²SCAN+rVV10's value. RPBE, without dispersion, has the same sign as r²SCAN+rVV10."}, {"quantity": "energy for the atom to leave as its plain halide", "definition": "[the starting surface] → [the surface without its La atom and 3 Cl] + LaCl₃", "eV": {"r²SCAN+rVV10": 4.93, "HSE06-D3(BJ)": 5.1, "rev-vdW-DF2": 4.51, "RPBE": 2.21, "ωB97M-V": 5.44}, "agreement": "The 4 methods with dispersion agree on the sign, and span 0.93 eV, or 19% of r²SCAN+rVV10's value. RPBE, without dispersion, has the same sign as r²SCAN+rVV10."}, {"quantity": "energy of the whole removal from this site", "definition": "[the starting surface] + 2 pyridine → [the surface without its La atom and 3 Cl] + LaCl₃(py)₂", "eV": {"r²SCAN+rVV10": 2.47, "HSE06-D3(BJ)": 2.59, "rev-vdW-DF2": 2.15, "RPBE": 0.49, "ωB97M-V": 2.87}, "agreement": "The 4 methods with dispersion agree on the sign, and span 0.72 eV, or 29% of r²SCAN+rVV10's value. RPBE, without dispersion, has the same sign as r²SCAN+rVV10."}, {"quantity": "energy of the whole removal from the bulk crystal", "definition": "[one La atom's share of the bulk crystal] + 2 pyridine → LaCl₃(py)₂", "eV": {"r²SCAN+rVV10": 1.03, "HSE06-D3(BJ)": 1.14, "rev-vdW-DF2": 0.83, "RPBE": -0.22, "ωB97M-V": 1.23}, "agreement": "The 4 methods with dispersion agree on the sign, and span 0.40 eV, or 39% of r²SCAN+rVV10's value. RPBE, without dispersion, has the opposite sign to r²SCAN+rVV10."}], "notes": ["In the search for the surface with 2 py on its La atom, the learned potential met a form 0.68 eV below its own lowest, in which a ligand was no longer bonded to the reacting atom, and which DFT didn't calculate. That form was passed over, so the state may be metastable."], "states": {"about": "All of these are r²SCAN+rVV10's, unless a key names another method. An atom's number is its place in the cell, and a bonded neighbour is any atom within about 1.3 times the sum of the covalent radii. A slab's gap and edges are those of the whole thin slab at its k-points, surface states and underside included, so they aren't the material's own. Where a molecule has no bound empty level, its LUMO is a state of its box. The dipole is the whole cell's, and is positive where its positive end is on top. Numbers differ from state to state. Positions are those of the reacting atom, its ligands and their bonded neighbours, or of the atoms around a vacancy, with the vacuum along +z.", "each": [{"state": "the starting surface", "formula": "La₂₄Cl₇₂", "bonded_neighbours_Å": {"La22": "8 Cl at 2.87 to 3.00"}, "bonds_that_tie_it_to_the_surface_Å": {"La22": [2.87, 2.87, 2.89, 2.93, 2.95, 2.95, 3.0, 3.0]}, "bader_charges_e": {"La22": 2.14}, "gap_eV": {"r²SCAN+rVV10": 4.34, "HSE06-D3(BJ)": 5.71}, "band_edges_from_the_vacuum_eV": {"r²SCAN+rVV10": {"highest_filled": -8.01, "lowest_empty": -3.68}, "HSE06-D3(BJ)": {"highest_filled": -8.57, "lowest_empty": -2.87}}, "dipole_e_Å": -0.01, "positions_Å": "La22 11.19 1.09 16.20; Cl56 10.42 -1.09 14.37; Cl57 13.23 -1.09 16.48; Cl65 12.98 1.09 13.88; Cl75 10.42 3.28 14.37; Cl76 13.23 3.28 16.48; Cl77 8.31 1.09 15.90; Cl85 10.32 -1.09 17.85; Cl89 10.31 3.28 17.85"}, {"state": "the surface with 1 py on its La atom", "formula": "La₂₄C₅H₅NCl₇₂", "other_starts_relaxed_by_dft_lie_higher_by_eV": [0.17], "bonded_neighbours_Å": {"La22": "N97 2.64, 8 Cl at 2.94 to 3.05"}, "bonds_that_tie_it_to_the_surface_Å": {"La22": [2.94, 2.94, 2.94, 2.99, 3.02, 3.03, 3.05, 3.05]}, "ligands'_bonds_to_metal_atoms_Å": ["py: N97–La22 2.64"], "rise_from_its_starting_place_Å": 0.2, "bader_charges_e": {"La22": 2.15, "N97": -1.34, "sum over the ligands": 0.08}, "gap_eV": {"r²SCAN+rVV10": 4.26, "HSE06-D3(BJ)": 5.49}, "dipole_e_Å": 0.79}, {"state": "the surface with 2 py on its La atom", "formula": "La₂₄C₁₀H₁₀N₂Cl₇₂", "other_starts_relaxed_by_dft_lie_higher_by_eV": [0.0, 0.02, 0.34], "bonded_neighbours_Å": {"La22": "N97 2.71, N108 2.78, Cl77 2.93, Cl85 2.95, Cl89 2.98, Cl75 3.13, Cl76 3.14, Cl57 3.15, Cl56 3.21"}, "bonds_that_tie_it_to_the_surface_Å": {"La22": [2.93, 2.95, 2.98, 3.13, 3.14, 3.15, 3.21]}, "ligands'_bonds_to_metal_atoms_Å": ["py: N97–La22 2.71", "py: N108–La22 2.78"], "rise_from_its_starting_place_Å": 0.72, "bader_charges_e": {"La22": 2.19, "N97": -1.34, "N108": -1.31, "sum over the ligands": 0.12}, "gap_eV": {"r²SCAN+rVV10": 4.18, "HSE06-D3(BJ)": 5.32}, "band_edges_from_the_vacuum_eV": {"r²SCAN+rVV10": {"highest_filled": -6.84, "lowest_empty": -2.66}, "HSE06-D3(BJ)": {"highest_filled": -7.28, "lowest_empty": -1.96}}, "dipole_e_Å": 1.22, "positions_Å": "La22 11.00 1.12 16.92; Cl56 10.35 -1.00 14.60; Cl57 13.13 -1.16 16.43; Cl75 10.35 3.17 14.65; Cl76 13.15 3.35 16.44; Cl77 8.22 1.07 16.02; Cl85 10.33 -1.52 18.06; Cl89 10.43 3.78 18.13; N97 12.75 1.08 19.00; C98 13.35 -0.07 19.34; C99 14.59 -0.12 19.97; C100 15.23 1.07 20.27; C101 14.59 2.26 19.98; C102 13.36 2.23 19.36; H103 12.83 -0.98 19.08; H104 15.04 -1.08 20.18; H105 16.22 1.06 20.71; H106 15.05 3.22 20.21; H107 12.83 3.14 19.12; N108 9.38 1.18 19.17; C109 9.77 0.59 20.31; C110 9.01 0.61 21.47; C111 7.78 1.25 21.46; C112 7.37 1.87 20.29; C113 8.20 1.82 19.18; H114 10.72 0.09 20.29; H115 9.38 0.12 22.36; H116 7.16 1.27 22.35; H117 6.42 2.39 20.22; H118 7.91 2.31 18.27"}, {"state": "pyridine", "formula": "C₅H₅N", "bader_charges_e": {"N1": -1.24}}, {"state": "the surface without its La atom and 3 Cl", "formula": "La₂₃Cl₆₉", "other_starts_relaxed_by_dft_lie_higher_by_eV": [0.01, 0.19, 0.56], "bonded_neighbours_Å": {"Cl55": "La13 2.77, La14 2.88", "Cl73": "La21 2.77, La20 2.88", "Cl63": "La17 2.80, La16 2.80", "Cl85": "La20 2.76, La16 2.98", "Cl81": "La14 2.76, La17 2.98", "La14": "Cl81 2.76, Cl54 2.85, Cl55 2.88, Cl59 2.89, Cl82 2.90, Cl56 2.90, Cl76 2.94", "La20": "Cl85 2.76, Cl61 2.85, Cl73 2.88, Cl84 2.89, Cl68 2.89, Cl70 2.90, Cl69 2.93", "La16": "9 Cl at 2.80 to 3.09"}, "gap_eV": {"r²SCAN+rVV10": 4.16, "HSE06-D3(BJ)": 5.48}, "dipole_e_Å": 0.16, "positions_Å": "La14 18.58 9.74 15.98; La16 22.20 16.32 14.21; La20 18.58 18.67 15.98; Cl55 17.50 12.23 15.02; Cl63 20.38 14.20 14.05; Cl73 17.50 16.18 15.02; Cl81 20.50 11.62 16.61; Cl85 20.50 16.79 16.61"}, {"state": "LaCl₃(py)₂", "formula": "LaC₁₀H₁₀N₂Cl₃", "bonded_neighbours_Å": {"La1": "Cl2 2.62, Cl4 2.67, Cl3 2.67, N5 2.66, N16 2.66"}, "bader_charges_e": {"La1": 2.1, "Cl2": -0.73, "Cl3": -0.74, "Cl4": -0.74, "N5": -1.34, "N16": -1.34}, "homo_lumo_gap_eV": {"r²SCAN+rVV10": 4.12, "HSE06-D3(BJ)": 5.1}, "positions_Å": "La1 11.32 11.20 9.18; Cl2 10.40 12.24 6.95; Cl3 10.12 8.96 9.98; Cl4 13.32 12.53 10.33; N5 9.72 12.47 10.88; C6 8.51 11.97 11.19; C7 7.60 12.65 11.97; C8 7.94 13.90 12.46; C9 9.19 14.42 12.15; C10 10.05 13.68 11.36; H11 8.29 10.98 10.79; H12 6.64 12.20 12.20; H13 7.25 14.46 13.08; H14 9.50 15.39 12.51; H15 11.03 14.04 11.09; N16 13.19 9.63 8.12; C17 12.89 8.39 7.72; C18 13.80 7.58 7.05; C19 15.07 8.08 6.80; C20 15.39 9.37 7.22; C21 14.42 10.11 7.87; H22 11.89 8.04 7.95; H23 13.52 6.58 6.75; H24 15.81 7.48 6.28; H25 16.36 9.79 7.04; H26 14.62 11.11 8.23"}, {"state": "LaCl₃", "formula": "LaCl₃", "bonded_neighbours_Å": {"La1": "Cl3 2.58, Cl4 2.58, Cl2 2.58"}, "bader_charges_e": {"La1": 2.07, "Cl4": -0.69}}]}, "run_times": ["r²SCAN+rVV10 relaxation in our DFT code, with the learned potential PET-MAD choosing the steps, 15 runs (92 to 118 atoms): 38 to 271 s each on 16 vCPUs (AMD EPYC, Intel Xeon).", "r²SCAN+rVV10 single point in our DFT code, with a search for lower electronic states, 15 runs (92 to 118 atoms): 76 to 482 s each on 16 vCPUs (AMD EPYC, Intel Xeon).", "search for low forms with the learned potential PET-MAD and D3(BJ), 7 runs (92 to 118 atoms): 710 to 3,029 s each on 16 vCPUs (AMD EPYC, Intel Xeon).", "search for low forms with the learned potential PET-MAD and D3(BJ) (96 atoms): 1,406 s on 32 vCPUs (AMD EPYC).", "rev-vdW-DF2 single point in our DFT code, with a search for lower electronic states, 5 runs (92 to 118 atoms): 58 to 162 s each on 16 vCPUs (AMD EPYC, Intel Xeon 6975P-C).", "RPBE single point in our DFT code, with a search for lower electronic states, 5 runs (92 to 118 atoms): 40 to 173 s each on 16 vCPUs (AMD EPYC, AMD EPYC 9755, Intel Xeon).", "HSE06-D3(BJ) single point in our DFT code, with a search for lower electronic states, 3 runs (92 to 96 atoms): 18 to 22 s each on one H200.", "ωB97M-V single point in our DFT code, with a search for lower electronic states, 3 runs (96 to 118 atoms): 46 to 83 s each on one H100.", "HSE06-D3(BJ) single point in our DFT code, with a search for lower electronic states, 2 runs (107 to 118 atoms): 22 to 23 s each on one H100.", "search for a molecule's low forms with the learned potential OrbMol-v2, 3 runs (4 to 26 atoms): 12 to 94 s each on 8 vCPUs (AMD EPYC, Intel Xeon).", "r²SCAN+rVV10 relaxation of a molecule in our DFT code, with the learned potential OrbMol-v2 choosing the steps, 3 runs (4 to 26 atoms): 17 to 406 s each on 16 vCPUs (AMD EPYC, Intel Xeon).", "r²SCAN+rVV10 single point of a molecule in our DFT code, with a search for lower electronic states, 2 runs (4 to 11 atoms): 38 to 74 s each on 8 vCPUs (AMD EPYC).", "rev-vdW-DF2 single point of a molecule in our DFT code, with a search for lower electronic states, 2 runs (4 to 11 atoms): 26 to 30 s each on 8 vCPUs (AMD EPYC).", "RPBE single point of a molecule in our DFT code, with a search for lower electronic states, 2 runs (4 to 11 atoms): 13 to 16 s each on 8 vCPUs (AMD EPYC).", "HSE06-D3(BJ) single point of a molecule in our DFT code, with a search for lower electronic states, 2 runs (4 to 11 atoms): 31 to 37 s each on 8 vCPUs (AMD EPYC).", "ωB97M-V single point of a molecule in our DFT code, with a search for lower electronic states, 2 runs (4 to 11 atoms): 78 to 92 s each on 8 vCPUs (AMD EPYC).", "ωB97M-V single point in our DFT code, with a search for lower electronic states, 2 runs (92 atoms): 45 to 48 s each on one H200.", "r²SCAN+rVV10 single point of a molecule in our DFT code, with a search for lower electronic states (26 atoms): 171 s on 16 vCPUs (Intel Xeon).", "rev-vdW-DF2 single point of a molecule in our DFT code, with a search for lower electronic states (26 atoms): 58 s on 16 vCPUs (AMD EPYC).", "RPBE single point of a molecule in our DFT code, with a search for lower electronic states (26 atoms): 109 s on 16 vCPUs (Intel Xeon).", "HSE06-D3(BJ) single point of a molecule in our DFT code, with a search for lower electronic states (26 atoms): 14 s on one H100.", "ωB97M-V single point of a molecule in our DFT code, with a search for lower electronic states (26 atoms): 83 s on one H100.", "r²SCAN+rVV10 single point of the bulk crystal in our DFT code, with a search for lower electronic states (8 atoms): 7 s on 16 vCPUs (AMD EPYC).", "rev-vdW-DF2 single point of the bulk crystal in our DFT code, with a search for lower electronic states (8 atoms): 5 s on 16 vCPUs (AMD EPYC).", "RPBE single point of the bulk crystal in our DFT code, with a search for lower electronic states (8 atoms): 5 s on 16 vCPUs (AMD EPYC).", "HSE06-D3(BJ) single point of the bulk crystal in our DFT code, with a search for lower electronic states (8 atoms): 97 s on 16 vCPUs (AMD EPYC).", "ωB97M-V single point of the bulk crystal in our DFT code, with a search for lower electronic states (8 atoms): 18 s on one H200."]}